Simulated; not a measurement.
{"series": "Selective deposition: each precursor on amorphous InGaZnO₄ with 6.9 OH per nm²", "what_changes": "the precursor", "about": "These values are gathered from the members' own records, and the series may have further members that aren't given here. A pair of members is compared in the methods that have both. The methods disagree on it if two put it in opposite orders, each by more than any stated margin, and it's otherwise too close to tell if one is within that margin. Signs are counted likewise. A percentage is null where the mean size is within the margin. Agreement between methods doesn't show that they're right.", "quantities": [{"quantity": "the whole molecule's adsorption energy, in eV", "methods_and_checks": ["Plane-wave PAW DFT on slabs in the DFT code. Learned potentials proposed the structures, r²SCAN+rVV10 converged them, and any other method is a single point on those. Energies have no zero-point terms. The fastest of the searched reactions is taken for each member, by transition-state theory at 250 °C and 10 Pa, so its sort can change along the series. No rate can exceed the gas's collisions with a site. A star marks what is bound to the surface, and an amorphous face is one small patch, whose sites may not be typical. A product can fall back until its by-product leaves, or until a further step uses it up, which is assumed to take a second. An H atom that splits off an arriving molecule on a metal is assumed not to return. This method's transition states missed our check against measurements: r²SCAN+rVV10 put 18 of 19, mostly of small molecules on silicon and metals, lower against the gas than experiments do, and was off by 0.38 eV on average (76% of their mean size, or 3.7 decades in a rate at 250 °C), and rev-vdW-DF2 by 0.30 eV (59%). A second check judged r²SCAN+rVV10's mean errors by pass marks that we fixed beforehand. Its measurements are mostly of small molecules, and its desorptions mostly of weakly bound ones, near 200 K. The 55 free-energy barriers to desorption from metals were 22% off, mostly too high, which passes, but is no better than guessing one value for all (rev-vdW-DF2 was 30% off, mostly too low, and misses). Without Au and Ag r²SCAN+rVV10's error is 32%, which would miss. The 31 on bare oxides and graphite were 18% off, which passes (rev-vdW-DF2 was 29% off, and misses). The 20 prefactors of desorption were 1.5 decades off, mostly too high, which only just passes, but is no better than guessing one value for all. The 16 free-energy barriers to a first reaction on metals were 26% off, mostly too low, which misses (rev-vdW-DF2 was 26% off, mostly too low, and misses). The 14 free-energy barriers to a layer's decomposition on metals were 51% off, mostly too high, which misses, and is no better than guessing one value for all (rev-vdW-DF2 was 50% off, and misses). The worst was four times too high, in a perfect layer that left its fragments no free site, and 3 more layers gave no value. The 10 chances that a precursor reacts at a collision were 4.2 decades off, too high in 8, which misses, and is no better than guessing one value for all (rev-vdW-DF2 was 4.0 decades off, too high in 8, and misses). About half of those references are our estimates from the dose that saturates a face, whereas the calculation is for its best site. The 12 chances that H₂ or CH₄ reacts at a collision with a metal were 1.6 decades off, too high in 12, which passes (rev-vdW-DF2 was 1.0 decades off, too high in 10, and passes). The 43 full layers' densities were 27% off, which misses. On metals the outcome was right for 42 of 43 molecules that react on heating, and 18 of 27 that leave whole, which misses. Another 5 of its slowest cases hadn't ended. No rate was checked for a precursor of Mo, Ru or Hf, on a native oxide, or for any precursor on a layer. These are calculated steps on ideal slabs, and no forecast of whether or where a film grows, even where the methods agree. A rule that we built on such steps called 22 of 50 published cases of selective deposition rightly (44%), where always saying “no selectivity” gets 25."], "members": [{"member": "Hf(MeCp)₂Me(OMe) [methoxo(methyl)bis(methylcyclopentadienyl)hafnium]", "r²SCAN+rVV10": -1.65, "rev-vdW-DF2": -1.36, "optB88-vdW": -1.74, "HSE06-D3(BJ)": -1.66, "ωB97M-V": -1.69}, {"member": "Hf(OtBu)₄ [tetrakis(tert-butoxo)hafnium]", "note": "Its cell is the wider one. The face has rearranged under the bound molecule, in that 1 of its Ga–O bonds parted. The binding includes that, and no barrier to it was searched for. The bound molecule has a bond far longer than in the gas (Hf–O, by 20%), so it's only loosely called whole.", "r²SCAN+rVV10": -2.77, "rev-vdW-DF2": -2.28, "optB88-vdW": -2.88, "HSE06-D3(BJ)": -2.65, "ωB97M-V": -2.87}, {"member": "HfCl₄ [hafnium tetrachloride]", "note": "The face has rearranged under the bound molecule, in that 3 of its Zn–O and 1 of its O–H bonds parted. The binding includes that, and no barrier to it was searched for. The bound molecule has a bond far longer than in the gas (Hf–Cl, by 23%), so it's only loosely called whole.", "r²SCAN+rVV10": -3.34, "rev-vdW-DF2": -2.81, "optB88-vdW": -3.08, "HSE06-D3(BJ)": -3.43, "ωB97M-V": -3.44}, {"member": "Mo(CO)₆ [hexacarbonylmolybdenum]", "r²SCAN+rVV10": -0.75, "rev-vdW-DF2": -0.62, "optB88-vdW": -0.91, "HSE06-D3(BJ)": -0.84, "ωB97M-V": -0.77}, {"member": "Mo(PhEt)₂ [bis(ethylbenzene)molybdenum]", "note": "In r²SCAN+rVV10 the bound molecule closes the slab's gap, so part of an electron has probably moved between them, and the binding may depend more than usual on the cell and the functional. ", "r²SCAN+rVV10": -1.35, "rev-vdW-DF2": -1.25, "optB88-vdW": -1.6, "HSE06-D3(BJ)": -1.4}, {"member": "MoF₆ [molybdenum hexafluoride]", "note": "The face has rearranged under the bound molecule, in that 1 of its In–O, 1 of its Zn–O and 1 of its O–H bonds parted. The binding includes that, and no barrier to it was searched for. The search for poses also met a reacted state (MoF₆ → MoF₆(O)*, with what it took from the face in brackets) at about -2.6 eV in r²SCAN+rVV10, below the bound molecule and every product on the surface that is given. No path to it is given, so the molecule may be held more firmly than these values and rates suggest.", "r²SCAN+rVV10": -2.34, "rev-vdW-DF2": -1.79, "optB88-vdW": -1.97, "HSE06-D3(BJ)": -2.18, "ωB97M-V": -2.29}, {"member": "MoO₂Cl₂ [dichlorodioxomolybdenum]", "note": "The bound molecule has a bond far longer than in the gas (Mo–Cl, by 22%), so it's only loosely called whole.", "r²SCAN+rVV10": -2.09, "rev-vdW-DF2": -1.61, "optB88-vdW": -1.85, "HSE06-D3(BJ)": -2.06, "ωB97M-V": -2.06}, {"member": "Ru(PhEt)(Et-chd) [(1-ethyl-1,4-cyclohexadiene)(ethylbenzene)ruthenium]", "note": "The bound molecule comes within 2.5 Å of its periodic image, so its energy includes that contact. ", "r²SCAN+rVV10": -1.26, "rev-vdW-DF2": -1.03, "optB88-vdW": -1.39, "HSE06-D3(BJ)": -1.35}, {"member": "Ru(dmbd)(CO)₃ [tricarbonyl(2,3-dimethylbutadiene)ruthenium]", "r²SCAN+rVV10": -0.93, "rev-vdW-DF2": -0.73, "optB88-vdW": -1.02, "HSE06-D3(BJ)": -0.96, "ωB97M-V": -0.93}, {"member": "Ru(tmm)(CO)₃ [tricarbonyl(trimethylenemethane)ruthenium]", "r²SCAN+rVV10": -0.82, "rev-vdW-DF2": -0.71, "optB88-vdW": -0.95, "HSE06-D3(BJ)": -0.89, "ωB97M-V": -0.8}, {"member": "RuCp₂ [bis(cyclopentadienyl)ruthenium]", "r²SCAN+rVV10": -1.02, "rev-vdW-DF2": -0.85, "optB88-vdW": -1.07, "HSE06-D3(BJ)": -1.09, "ωB97M-V": -1.03}, {"member": "RuO₄ [ruthenium tetroxide]", "note": "D3's coefficients for Ru switch near these structures, by a step of about 0.09 eV for each such atom, so HSE06-D3(BJ)'s values are less sure.", "r²SCAN+rVV10": -0.91, "rev-vdW-DF2": -0.64, "optB88-vdW": -0.82, "HSE06-D3(BJ)": -0.83}]}, {"quantity": "the energy of the fastest reaction's top, from the reactants, in eV", "methods_and_checks": ["Plane-wave PAW DFT on slabs in the DFT code. Learned potentials proposed the structures, r²SCAN+rVV10 converged them, and any other method is a single point on those. Energies have no zero-point terms. The fastest of the searched reactions is taken for each member, by transition-state theory at 250 °C and 10 Pa, so its sort can change along the series. No rate can exceed the gas's collisions with a site. A star marks what is bound to the surface, and an amorphous face is one small patch, whose sites may not be typical. A product can fall back until its by-product leaves, or until a further step uses it up, which is assumed to take a second. An H atom that splits off an arriving molecule on a metal is assumed not to return. This method's transition states missed our check against measurements: r²SCAN+rVV10 put 18 of 19, mostly of small molecules on silicon and metals, lower against the gas than experiments do, and was off by 0.38 eV on average (76% of their mean size, or 3.7 decades in a rate at 250 °C), and rev-vdW-DF2 by 0.30 eV (59%). A second check judged r²SCAN+rVV10's mean errors by pass marks that we fixed beforehand. Its measurements are mostly of small molecules, and its desorptions mostly of weakly bound ones, near 200 K. The 55 free-energy barriers to desorption from metals were 22% off, mostly too high, which passes, but is no better than guessing one value for all (rev-vdW-DF2 was 30% off, mostly too low, and misses). Without Au and Ag r²SCAN+rVV10's error is 32%, which would miss. The 31 on bare oxides and graphite were 18% off, which passes (rev-vdW-DF2 was 29% off, and misses). The 20 prefactors of desorption were 1.5 decades off, mostly too high, which only just passes, but is no better than guessing one value for all. The 16 free-energy barriers to a first reaction on metals were 26% off, mostly too low, which misses (rev-vdW-DF2 was 26% off, mostly too low, and misses). The 14 free-energy barriers to a layer's decomposition on metals were 51% off, mostly too high, which misses, and is no better than guessing one value for all (rev-vdW-DF2 was 50% off, and misses). The worst was four times too high, in a perfect layer that left its fragments no free site, and 3 more layers gave no value. The 10 chances that a precursor reacts at a collision were 4.2 decades off, too high in 8, which misses, and is no better than guessing one value for all (rev-vdW-DF2 was 4.0 decades off, too high in 8, and misses). About half of those references are our estimates from the dose that saturates a face, whereas the calculation is for its best site. The 12 chances that H₂ or CH₄ reacts at a collision with a metal were 1.6 decades off, too high in 12, which passes (rev-vdW-DF2 was 1.0 decades off, too high in 10, and passes). The 43 full layers' densities were 27% off, which misses. On metals the outcome was right for 42 of 43 molecules that react on heating, and 18 of 27 that leave whole, which misses. Another 5 of its slowest cases hadn't ended. No rate was checked for a precursor of Mo, Ru or Hf, on a native oxide, or for any precursor on a layer. These are calculated steps on ideal slabs, and no forecast of whether or where a film grows, even where the methods agree. A rule that we built on such steps called 22 of 50 published cases of selective deposition rightly (44%), where always saying “no selectivity” gets 25."], "members": [{"member": "Hf(MeCp)₂Me(OMe) [methoxo(methyl)bis(methylcyclopentadienyl)hafnium]", "note": "O–H* + Hf(MeCp)₂Me(OMe) → O–Hf(MeCp)₂Me* + MeOH. In r²SCAN+rVV10 its products lie 0.28 eV above that top, which can matter more to its rate.", "r²SCAN+rVV10": -1.03, "rev-vdW-DF2": -0.82, "optB88-vdW": -1.21, "HSE06-D3(BJ)": -1.1, "ωB97M-V": -1.03}, {"member": "Hf(OtBu)₄ [tetrakis(tert-butoxo)hafnium]", "note": "O–H* + Hf(OtBu)₄ → O–Hf(OtBu)₃* + tBuOH. In r²SCAN+rVV10 its products lie 0.48 eV above that top, which can matter more to its rate. Its cell is the wider one. The face has rearranged under the bound molecule, in that 1 of its Ga–O bonds parted. The binding includes that, and no barrier to it was searched for. The bound molecule has a bond far longer than in the gas (Hf–O, by 20%), so it's only loosely called whole.", "r²SCAN+rVV10": -2.48, "rev-vdW-DF2": -2.08, "optB88-vdW": -2.7, "HSE06-D3(BJ)": -2.35, "ωB97M-V": -2.54}, {"member": "HfCl₄ [hafnium tetrachloride]", "note": "O–H* + HfCl₄ → O–HfCl₃* + HCl. Its top is the highest structure on the lowest way through all that DFT's search calculated, and may be no true saddle. In r²SCAN+rVV10 its products lie 0.31 eV above that top, which can matter more to its rate. The face has rearranged under the bound molecule, in that 3 of its Zn–O and 1 of its O–H bonds parted. The binding includes that, and no barrier to it was searched for. The bound molecule has a bond far longer than in the gas (Hf–Cl, by 23%), so it's only loosely called whole.", "r²SCAN+rVV10": -2.01, "rev-vdW-DF2": -1.55, "optB88-vdW": -1.79, "HSE06-D3(BJ)": -2.08, "ωB97M-V": -1.96}, {"member": "Mo(CO)₆ [hexacarbonylmolybdenum]", "note": "Mo(CO)₆ → Mo(CO)₅* + CO.", "r²SCAN+rVV10": 0.3, "rev-vdW-DF2": 0.56, "optB88-vdW": 0.23, "HSE06-D3(BJ)": 0.33, "ωB97M-V": 0.36}, {"member": "Mo(PhEt)₂ [bis(ethylbenzene)molybdenum]", "note": "Mo(PhEt)₂ → Mo(PhEt)* + PhEt. Another proposed path, which might be lower, came to nothing in DFT. In r²SCAN+rVV10 the bound molecule closes the slab's gap, so part of an electron has probably moved between them, and the binding may depend more than usual on the cell and the functional. ", "rev-vdW-DF2": 0.27, "optB88-vdW": -0.19, "HSE06-D3(BJ)": 0.44}, {"member": "MoF₆ [molybdenum hexafluoride]", "note": "MoF₆ → MoF₅* + F*, with one of the face's O pulled off it and onto the Mo. Its top is the highest structure on the lowest way through all that DFT's search calculated, and may be no true saddle. The face has rearranged under the bound molecule, in that 1 of its In–O, 1 of its Zn–O and 1 of its O–H bonds parted. The binding includes that, and no barrier to it was searched for. The search for poses also met a reacted state (MoF₆ → MoF₆(O)*, with what it took from the face in brackets) at about -2.6 eV in r²SCAN+rVV10, below the bound molecule and every product on the surface that is given. No path to it is given, so the molecule may be held more firmly than these values and rates suggest.", "r²SCAN+rVV10": -2.16, "optB88-vdW": -1.9, "HSE06-D3(BJ)": -2.31, "ωB97M-V": -2.34}, {"member": "MoO₂Cl₂ [dichlorodioxomolybdenum]", "note": "MoO₂Cl₂ → MoO₂Cl* + Cl*. A path with no barrier was found. The bound molecule has a bond far longer than in the gas (Mo–Cl, by 22%), so it's only loosely called whole."}, {"member": "Ru(PhEt)(Et-chd) [(1-ethyl-1,4-cyclohexadiene)(ethylbenzene)ruthenium]", "note": "Ru(PhEt)(Et-chd) → Ru(PhEt)* + Et-chd. Its saddle is very loose, or another motion's. Another reaction is quicker, but mostly turns back (O–H* + Ru(PhEt)(Et-chd) → O–Ru(PhEt)(Et-chd·H)*). The bound molecule comes within 2.5 Å of its periodic image, so its energy includes that contact. ", "r²SCAN+rVV10": 0.36, "rev-vdW-DF2": 0.54, "optB88-vdW": 0.14, "HSE06-D3(BJ)": 0.33}, {"member": "Ru(dmbd)(CO)₃ [tricarbonyl(2,3-dimethylbutadiene)ruthenium]", "note": "Ru(dmbd)(CO)₃ → Ru(dmbd)(CO)₂* + CO. Another reaction is quicker, but mostly turns back (Ru(dmbd)(CO)₃ → RuC₉H₁₀O₃*, with new covalent bonds).", "r²SCAN+rVV10": 0.56, "rev-vdW-DF2": 0.71, "optB88-vdW": 0.4, "HSE06-D3(BJ)": 0.7}, {"member": "Ru(tmm)(CO)₃ [tricarbonyl(trimethylenemethane)ruthenium]", "note": "O–H* + Ru(tmm)(CO)₃ → O–Ru(CO)₃(tmm·H)*. Its saddle is very loose, or another motion's.", "r²SCAN+rVV10": 0.29, "rev-vdW-DF2": 0.39, "optB88-vdW": 0.15, "HSE06-D3(BJ)": 0.34, "ωB97M-V": 0.54}, {"member": "RuCp₂ [bis(cyclopentadienyl)ruthenium]", "note": "O–H* + RuCp₂ → O–Ru(C₅H₅)* + CpH. In r²SCAN+rVV10 its products lie 0.49 eV above that top, which can matter more to its rate.", "r²SCAN+rVV10": 0.99, "rev-vdW-DF2": 1.09, "optB88-vdW": 0.74, "HSE06-D3(BJ)": 1.32}, {"member": "RuO₄ [ruthenium tetroxide]", "note": "O–H* + RuO₄ → O–RuO₃(OH)*. In its product's settled form a further bond (Ru–O) is 42% longer than in the gas, and so has all but parted. Another path is quicker, but mostly turns back (O–H* + RuO₄ → O–RuO₃(OH)*). D3's coefficients for Ru switch near these structures, by a step of about 0.09 eV for each such atom, so HSE06-D3(BJ)'s values are less sure.", "r²SCAN+rVV10": 0.68, "rev-vdW-DF2": 1.1, "HSE06-D3(BJ)": 1.29}]}, {"quantity": "the fastest reaction's barrier from the bound molecule, in eV"}, {"quantity": "the fastest reaction's effective free-energy barrier G at 250 °C and 10 Pa, in eV, such that its rate for a site is (kT/h) exp(−G/kT)"}]}